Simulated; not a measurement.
{"formula": "Sr2PdTiO6", "space_group": "Fm-3m", "property": "band gap", "method": {"name": "HSE06, without phonons or spin–orbit coupling, but for the values that name the coupling", "program": "dft", "known_error": "We have no test on such crystals, and in our tests on nine compounds of Pd, Pt or Ir without moments, none an oxide, fluoride or chloride, HSE06 missed the measured gap by 0.3 eV on average, either way."}, "structure": {"cell": {"a": 7.827}, "sites": [["Sr", "8c", 0.25, 0.25, 0.25], ["Pd", "4a", 0, 0, 0], ["Ti", "4b", 0.5, 0.5, 0.5], ["O", "24e", 0.2525, 0, 0]], "relaxed_in": "r²SCAN", "starting_structure": "a calculated one from the Alexandria database"}, "values": {"band_gap_eV": 2.4, "gap_type": "direct", "valence_top_at": "X", "conduction_bottom_at": "X", "least_direct_gap_eV": 2.4, "band_gap_with_spin_orbit_eV": 2.36}, "ground_state": {"method": "r²SCAN", "program": "dft", "energy_above_hull_meV_per_atom": 9, "band_gap_eV": 1.1, "magnetic_order": "none"}, "notes_on_the_results": {"notes": ["The conduction bands are as low at Γ, to within 0.01 eV.", "The gap with spin–orbit coupling is HSE06's, less the 0.04 eV that the coupling takes from the gap in r²SCAN on this structure.", "The remaining notes are on the crystal's structure and ground state.", "Another structure of this formula, one built by analogy with a form of Sr₂CePdO₆, in space group P2_1/c, lies 5 meV per atom below the crystal."]}, "run_times": {"this_property": ["HSE06 single point with band energies (10 atoms, 5×5×5 k-mesh, bands at 2 k-points): 14 s on 16 vCPUs (AMD EPYC).", "r²SCAN+SOC single point with band energies (10 atoms, 4×4×4 k-mesh, with a search for the band edges over many further k-points): 6 s on 16 vCPUs (AMD EPYC).", "Together these used 5.3 vCPU-minutes.", "Of these, the runs added for a study of the band edges with spin–orbit coupling (methods run: r²SCAN+SOC) used 96 vCPU-seconds.", "A calculation may also rest on runs that weren't added for it."]}}